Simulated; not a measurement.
{"formula": "ScZn5", "space_group": "C2/m", "property": "electric field gradients and quadrupole couplings", "method": {"name": "r²SCAN", "program": "dft", "known_error": "In our tests on 74 crystals, 83 quadrupole couplings of various elements lay typically 10% from the measured ones, and within 25% four times in five, though small ones can be far off."}, "notes": ["The gradients are for atoms at rest. Vzz is the tensor's principal value of largest size. A coupling is the size of eQVzz/h, for the isotope's tabulated quadrupole moment Q (Stone, IAEA, INDC(NDS)-0833, 2021). A site's number counts its element's sites in the structure's order."], "caution": "Some of these results are doubtful; see the notes after them.", "structure": {"cell": {"a": 7.689, "b": 4.262, "c": 5.797, "beta": 97.32}, "sites": [["Sc", "2a", 0, 0, 0], ["Zn", "2c", 0, 0, 0.5], ["Zn", "4i", 0.3097, 0, 0.7435], ["Zn", "4i", 0.3631, 0, 0.2565]], "relaxed_in": "r²SCAN", "starting_structure": "a calculated one from the Alexandria database"}, "values": {"sites": {"Sc": {"Vzz_1e21_V_per_m2": -1.77, "asymmetry": 0.44, "Vzz_axis": "along c (towards a neighbouring Zn)", "isotope": "45Sc", "quadrupole_coupling_size_MHz": 9.43, "highest_NQR_line_MHz": 1.98}, "Zn1": {"Vzz_1e21_V_per_m2": -5.88, "asymmetry": 0.39, "isotope": "67Zn", "quadrupole_coupling_size_MHz": 17.3, "highest_NQR_line_MHz": 5.06}, "Zn2": {"Vzz_1e21_V_per_m2": 5.64, "asymmetry": 0.61, "isotope": "67Zn", "quadrupole_coupling_size_MHz": 16.6, "highest_NQR_line_MHz": 4.7}, "Zn3": {"Vzz_1e21_V_per_m2": 5.59, "asymmetry": 0.06, "isotope": "67Zn", "quadrupole_coupling_size_MHz": 16.5, "highest_NQR_line_MHz": 4.94}}}, "ground_state": {"method": "r²SCAN", "program": "dft", "energy_above_hull_meV_per_atom": 39, "magnetic_order": "none"}, "notes_on_the_results": {"notes": ["At Zn1, Zn2 and Zn3, a coarser mesh of k-points may change the gradient by up to a quarter, or by 0.04 × 10²¹ V/m² where it is small.", "The remaining notes are on the crystal's structure and ground state.", "Another structure of this formula, one built by analogy with a form of LuZn₅, in space group P6_3/mmc, lies 21 meV per atom below the crystal."]}, "run_times": {"this_property": ["r²SCAN single point with electric field gradients, 2 runs (6 atoms): 15 s (2,025 k-points) and 30 s (4,332 k-points) on 16 vCPUs (AMD EPYC)."]}}